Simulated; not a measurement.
{"material": "amorphous Ti₄₃Sr₂₃Mg₂₀Hf₁₄ oxide", "family": "amorphous high-κ oxides", "design": {"base": "Ti", "second": "Sr", "second_percent": 23, "third": "Hf", "third_percent": 14, "fourth": "Mg", "fourth_percent": 20, "nitrogen": 0}, "nominal_atomic_percent": {"Hf": 5.45, "Mg": 7.78, "O": 61.09, "Sr": 8.95, "Ti": 16.73}, "method": "One cell of this glass, which learned potentials quenched from the melt and DFT then relaxed. One cell's values scatter about the glass's. Springs kept the hot anions from pairing. So fast a quench leaves more disorder than a real glass has, and the composition may really crystallise or unmix. VASP then calculated the cells in r²SCAN+rVV10 at one k-point, without spin. A cell counts as relaxed if no force is over 0.15 eV/Å. A learned potential proposes how the ions follow a strain or a field, and directions in which it slides are pinned. That can leave one cell's modulus a fifth too high. The moduli are Voigt's averages, an upper bound. Neighbours are counted within 1.32 times the cation's usual distance to its three nearest anions, and their means are over the cations. The mean bond length averages each kind of bond's median. The formation energy is from the elements' crystals and molecules, whose runs had their own cutoff and k-meshes, with no correction. The electrons' responses are plain r²SCAN's. The spectrum is of independent electrons on a finer mesh, with the empty bands raised by HSE06's shift. Tauc's line is fitted where α is 30,000 to 200,000 per cm, and no gap is given where it ends well below the cells' lowest transitions. The index is at 633 nm, from ε∞ in a finite field, with that spectrum's dispersion.", "check_against_measurements": {"summary": "Against measurements on dense films and bulk glasses of oxides and oxynitrides, this method's mean error, and its root-mean-square error in a change, were: density 1% low and 5% (45 cases); Young's modulus 18% low and 21% (29 cases); index 1% high and 3% (34 cases); dielectric constant κ 3% low and 37% (76 cases); Tauc gap 13% low and 23% (31 cases, and 1 with no value). Over amorphous materials of all sorts, they were 1% high and 2% for 50 bond lengths, and 1% high and 13% for 53 coordination numbers. No formation energy or thermal conductivity was compared.", "properties": {"density": {"bar": "met", "least_change_taken_as_resolved": "12%"}, "Young's modulus": {"bar": "missed, with an error in a change of 21% (23% among films), against a bar of 11% and 64% for predicting no change", "least_change_taken_as_resolved": "26%"}, "refractive index": {"bar": "missed, with an error in a change of 4.1% among films, against a bar of 3.5% and 19% for predicting no change", "least_change_taken_as_resolved": "7%"}, "dielectric constant κ": {"bar": "missed, with an error in a change of 37% (45% among films), against a bar of 15% and 90% for predicting no change", "least_change_taken_as_resolved": "57%"}, "Tauc gap": {"bar": "missed, with an error in a change of 23%, against a bar of 9% and 39% for predicting no change", "least_change_taken_as_resolved": "26%"}, "mean bond length": {"bar": "missed, with an error in a change of 2.7% among films, against a bar of 2% and 22% for predicting no change", "least_change_taken_as_resolved": "4%"}, "mean coordination number": {"bar": "missed, with an error in a change of 13% (15% among films), against a bar of 10% and 69% for predicting no change", "least_change_taken_as_resolved": "17%"}}}, "atoms_in_the_cell": {"Hf": 5, "Mg": 8, "O": 61, "Sr": 9, "Ti": 17}, "density_g_per_cm3": 4.903, "youngs_modulus_gpa": 105.492, "mean_coordination": 6.077, "mean_bond_length_angstrom": 2.172, "formation_energy_ev_per_atom": -3.344, "bulk_modulus_gpa": 94.879, "shear_modulus_gpa": 40.12, "failures": [], "structure_from_the_learned_potential": {"cubic_cell_side_angstrom": 10.743, "positions_angstrom": {"Hf": [[7.708, 3.864, 1.516], [5.025, 0.541, 5.957], [6.448, 8.544, 0.862], [7.049, 9.684, 8.126], [4.303, 3.286, 7.53]], "Mg": [[8.537, 8.773, 2.844], [3.906, 2.991, 4.227], [10.127, 5.036, 3.068], [5.587, 8.102, 5.492], [4.98, 5.365, 0.021], [1.152, 7.596, 3.652], [4.842, 6.593, 2.615], [8.665, 0.882, 2.116]], "O": [[6.748, 7.997, 7.078], [6.302, 2.421, 8.531], [6.773, 5.662, 9.808], [3.352, 4.307, 5.913], [1.595, 10.67, 7.027], [9.207, 6.868, 3.27], [5.247, 2.559, 5.723], [2.571, 3.148, 0.827], [9.16, 2.787, 2.508], [4.498, 1.911, 2.46], [2.514, 5.991, 8.389], [3.935, 7.278, 6.314], [5.012, 9.845, 7.495], [9.918, 4.212, 4.832], [0.191, 7.497, 10.529], [3.214, 7.746, 3.072], [9.31, 10.439, 3.581], [3.56, 4.876, 3.233], [8.005, 3.175, 10.264], [5.063, 1.174, 10.53], [5.756, 4.753, 7.418], [9.268, 5.243, 1.126], [3.242, 8.891, 9.16], [9.215, 9.823, 6.429], [0.899, 3.691, 2.808], [7.004, 0.353, 6.609], [2.229, 10.171, 1.949], [4.277, 3.913, 9.587], [0.55, 2.135, 5.933], [2.591, 0.566, 9.742], [8.017, 6.289, 5.668], [5.599, 3.969, 1.169], [10.255, 7.048, 6.975], [0.694, 1.173, 3.63], [5.873, 9.425, 9.8], [8.622, 8.423, 8.511], [8.473, 8.014, 0.727], [4.511, 9.637, 4.808], [3.189, 1.187, 4.887], [6.655, 7.559, 2.604], [0.903, 6.198, 2.224], [7.625, 8.705, 4.745], [1.761, 6.424, 5.083], [6.434, 0.568, 4.075], [2.271, 3.171, 8.148], [5.428, 6.353, 4.482], [8.741, 1.751, 5.113], [0.529, 4.51, 9.66], [4.855, 9.753, 2.021], [4.949, 7.181, 0.664], [10.328, 0.385, 1.171], [2.881, 5.587, 0.444], [10.735, 8.597, 2.291], [8.508, 4.207, 7.768], [7.05, 1.806, 1.378], [3.942, 1.245, 7.665], [7.359, 4.8, 3.267], [1.603, 9.556, 4.408], [8.014, 0.393, 9.398], [7.353, 10.151, 1.751], [0.158, 1.349, 9.034]], "Sr": [[0.133, 2.672, 0.473], [4.924, 7.056, 8.426], [9.154, 1.773, 7.53], [2.498, 7.993, 0.535], [9.395, 6.085, 9.224], [0.8, 4.7, 6.627], [1.794, 8.174, 7.017], [10.093, 9.785, 9.914], [7.321, 3.877, 5.542]], "Ti": [[0.519, 10.384, 2.546], [10.02, 7.067, 1.266], [6.986, 4.227, 8.708], [2.147, 4.748, 2.063], [4.159, 10.403, 9.119], [8.19, 10.513, 5.067], [1.806, 1.321, 8.325], [3.545, 5.969, 5.141], [8.715, 7.874, 6.572], [5.861, 0.554, 2.393], [4.305, 2.653, 0.726], [1.549, 0.62, 5.278], [7.481, 6.512, 3.959], [6.912, 1.637, 10.115], [2.299, 4.694, 9.564], [10.193, 2.528, 4.32], [3.395, 9.498, 3.338]]}}, "structure_relaxed_by_dft": {"cubic_cell_side_angstrom": 10.747, "positions_angstrom": {"Hf": [[7.713, 3.863, 1.52], [5.041, 0.541, 5.953], [6.445, 8.545, 0.866], [7.035, 9.683, 8.152], [4.309, 3.283, 7.538]], "Mg": [[8.533, 8.77, 2.83], [3.921, 2.995, 4.239], [10.117, 5.036, 3.07], [5.596, 8.108, 5.493], [4.987, 5.357, 0.018], [1.162, 7.596, 3.651], [4.847, 6.594, 2.62], [8.669, 0.881, 2.116]], "O": [[6.751, 7.994, 7.088], [6.295, 2.43, 8.535], [6.782, 5.663, 9.81], [3.361, 4.31, 5.923], [1.61, 10.679, 7.023], [9.203, 6.872, 3.25], [5.264, 2.561, 5.738], [2.57, 3.128, 0.866], [9.164, 2.784, 2.503], [4.517, 1.919, 2.484], [2.509, 6.018, 8.394], [3.941, 7.286, 6.314], [5.016, 9.855, 7.495], [9.908, 4.213, 4.834], [0.191, 7.509, 10.531], [3.215, 7.745, 3.065], [9.308, 10.433, 3.567], [3.56, 4.876, 3.245], [8.014, 3.176, 10.27], [5.07, 1.174, 10.551], [5.758, 4.761, 7.424], [9.272, 5.241, 1.123], [3.221, 8.899, 9.147], [9.266, 9.802, 6.393], [0.896, 3.696, 2.834], [7.025, 0.322, 6.611], [2.235, 10.165, 1.944], [4.262, 3.92, 9.591], [0.558, 2.142, 5.933], [2.59, 0.598, 9.738], [8.029, 6.304, 5.665], [5.605, 3.969, 1.174], [10.254, 7.043, 6.999], [0.695, 1.167, 3.63], [5.851, 9.407, 9.807], [8.621, 8.445, 8.521], [8.476, 8.029, 0.733], [4.515, 9.642, 4.809], [3.199, 1.196, 4.898], [6.657, 7.562, 2.599], [0.901, 6.196, 2.226], [7.605, 8.712, 4.738], [1.761, 6.428, 5.092], [6.435, 0.562, 4.08], [2.274, 3.185, 8.144], [5.435, 6.357, 4.486], [8.748, 1.744, 5.112], [0.522, 4.51, 9.646], [4.861, 9.747, 2.026], [4.942, 7.175, 0.662], [10.333, 0.388, 1.163], [2.868, 5.569, 0.449], [10.745, 8.601, 2.294], [8.518, 4.2, 7.76], [7.053, 1.813, 1.383], [3.943, 1.247, 7.661], [7.383, 4.803, 3.265], [1.615, 9.559, 4.406], [8.004, 0.394, 9.396], [7.353, 10.159, 1.743], [0.152, 1.353, 9.032]], "Sr": [[0.128, 2.682, 0.466], [4.926, 7.062, 8.429], [9.138, 1.769, 7.535], [2.5, 7.978, 0.528], [9.391, 6.095, 9.237], [0.779, 4.71, 6.625], [1.794, 8.176, 7.025], [10.105, 9.788, 9.919], [7.332, 3.886, 5.541]], "Ti": [[0.522, 10.389, 2.538], [10.027, 7.068, 1.27], [6.995, 4.234, 8.699], [2.146, 4.741, 2.076], [4.137, 10.414, 9.113], [8.206, 10.503, 5.062], [1.796, 1.338, 8.312], [3.547, 5.97, 5.149], [8.717, 7.887, 6.587], [5.863, 0.546, 2.395], [4.303, 2.649, 0.748], [1.555, 0.618, 5.275], [7.481, 6.518, 3.963], [6.913, 1.652, 10.124], [2.293, 4.709, 9.552], [10.208, 2.529, 4.325], [3.394, 9.499, 3.336]]}}, "run_times": ["melt and quench on the learned potential PET-MAD-S 1.6 (with VASP's single points, to correct its pressure), 6 runs (98 to 103 atoms): 4,905 to 8,143 s each on 4 vCPUs (AMD EPYC).", "r²SCAN+rVV10 relaxation in VASP, 6 runs (98 to 103 atoms): 570 to 2,760 s each on 16 vCPUs (AMD EPYC).", "r²SCAN response to a field in VASP, 4 runs (98 to 103 atoms): 1,419 to 2,105 s each on 16 vCPUs (AMD EPYC, Intel Xeon).", "r²SCAN+rVV10 force constants in VASP, 4 runs (98 to 103 atoms): 874 to 2,634 s each on 16 vCPUs (AMD EPYC).", "r²SCAN+rVV10 elastic constants in VASP, 6 runs (98 to 103 atoms): 998 to 1,639 s each on 16 vCPUs (AMD EPYC, Intel Xeon).", "HSE06 levels in VASP, 4 runs (98 to 103 atoms): 266 to 396 s each on 16 vCPUs (AMD EPYC).", "r²SCAN optical spectrum in VASP, 4 runs (98 to 103 atoms): 779 to 987 s each on 16 vCPUs (AMD EPYC)."]}